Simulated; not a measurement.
{"formula": "Zr6InSn", "space_group": "P-6m2", "property": "Mössbauer parameters", "of": {"nucleus": "119Sn"}, "method": {"name": "r²SCAN", "program": "dft", "known_error": "In our tests its isomer shifts missed 27 measured ones by 0.12 mm/s on average, and its splittings were typically a quarter off, and too large for tin(II)."}, "notes": ["The parameters are for atoms at rest. Velocities are for the γ ray of 23.87 keV. The splitting has the sign of eQVzz, for the excited level's tabulated quadrupole moment Q of −132 mb (Stone, IAEA, INDC(NDS)-0833, 2021).", "The isomer shift is against CaSnO₃ or SnO₂, from the density at the nucleus by a straight line that is fitted to the measured shifts of 27 sites. How well it ranks similar crystals hasn't been tested.", "Spin–orbit coupling is left out, which can move the gradients at and beside In and Sn. In our tests it moved some heavy elements' by next to nothing, and Bi's in Bi₂Se₃ by over half."], "values": {"sites": {"Sn": {"isomer_shift_mm_per_s": 1.51, "quadrupole_splitting_mm_per_s": -0.06, "Vzz_1e21_V_per_m2": 0.67, "asymmetry": 0, "Vzz_axis": "along c"}}}, "structure": {"cell": {"a": 6.312, "c": 5.188}, "sites": [["Zr", "3j", 0.4978, 0.5022, 0], ["Zr", "3k", 0.8347, 0.1653, 0.5], ["In", "1a", 0, 0, 0], ["Sn", "1d", "1/3", "2/3", 0.5]], "relaxed_in": "r²SCAN", "starting_structure": "a calculated one from the Alexandria database"}, "ground_state": {"method": "r²SCAN", "program": "dft", "energy_above_hull_meV_per_atom": 23, "magnetic_order": "none"}, "notes_on_the_results": {"notes": ["By Löwdin's projections, Sn's valence shell holds 1.31 s and 3.14 p electrons, of which the p orbital along the axis of Vzz holds 1.05 electrons, and the two across it 1.05 each on average. These counts move charge from anions to cations, so they compare only between sites with like neighbours, and to about 0.03 electron. In our tests an imbalance of under 0.2 electron followed the gradient poorly. In a few test crystals an s electron was worth about +3.6 mm/s of shift, and a p electron −0.4."]}, "run_times": {"this_property": ["r²SCAN single point with electric field gradients (8 atoms, 2,704 k-points): 18 s on 16 vCPUs (AMD EPYC).", "r²SCAN single point with electric field gradients (8 atoms, 1,200 k-points): 33 s on 4 vCPUs (AMD EPYC).", "r²SCAN single point (8 atoms, 640 k-points): 26 s on 4 vCPUs (AMD EPYC).", "Together these used 8.7 vCPU-minutes."]}}